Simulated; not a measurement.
{"formula": "Ba5In4Te4S7", "space_group": "Imm2", "property": "relaxed structure and ground state", "method": {"name": "PBE0", "program": "dft", "in_general": "The crystal is relaxed with density functional theory in a plane-wave PAW code, using PBE0, a hybrid functional with a quarter of exact exchange, with spin. DFT starts from a learned potential's guess (PET-MAD or PET-OMat) where that lies near the starting structure, and from the starting structure too where the guess goes far. A few collinear magnetic orders are tried wherever a moment survives, and the relaxation keeps the starting symmetry unless such an order lowers it. All this is at 0 K, for perfectly ordered crystals, without zero-point energy, spin–orbit coupling, a Hubbard U or long-range dispersion forces. Here r²SCAN relaxes each crystal first and searches its magnetic orders. PBE0 then relaxes it again on a coarser k-mesh, and its energy is corrected to the usual mesh by the change that r²SCAN shows between the two. In HSE06, where we tested it, that leaves an error of about 2 meV per atom in an insulator, and up to 20 in a metal. Where both functionals give a crystal no moments and a gap of over 0.15 eV, and r²SCAN shows that the coarser mesh displaces its structure, that is corrected in the same way.", "caveats": ["Here k is in the reciprocal axes of the conventional cell. PBE0 is meant for wide gaps. In our tests, those that it put under 5 eV were 0.5 eV too wide on average, though ZnO's and AgCl's were a little too narrow.", "Spin–orbit coupling, which is left out, may narrow this gap. In our tests on 257 tellurides, pooled over methods from PBE and r²SCAN to hybrids and G₀W₀, it took 0.2 eV off the gap in the median, and up to 0.6."]}, "structure": {"cell": {"a": 4.395, "b": 39.445, "c": 7.427}, "sites": [["Ba", "2a", 0, 0, 0], ["Ba", "4d", 0, 0.1134, 0.1483], ["Ba", "4d", 0, 0.1835, 0.6478], ["In", "4d", 0, 0.3021, 0.6235], ["In", "4d", 0, 0.4464, 0.0072], ["Te", "4d", 0, 0.0887, 0.645], ["Te", "4d", 0, 0.24, 0.0549], ["S", "2b", 0, 0.5, 0.1816], ["S", "4d", 0, 0.341, 0.8772], ["S", "4d", 0, 0.3476, 0.3961], ["S", "4d", 0, 0.4479, 0.6758]], "relaxed_in": "PBE0", "starting_structure": "a measured one from the Crystallography Open Database", "before_relaxation": {"space_group": "Imm2", "cell": {"a": 4.376, "b": 39.11, "c": 7.345}, "sites": [["Ba", "2a", 0, 0, 0], ["Ba", "4d", 0, 0.1141, 0.1521], ["Ba", "4d", 0, 0.1851, 0.652], ["In", "4d", 0, 0.3017, 0.6329], ["In", "4d", 0, 0.4457, 0.0138], ["Te", "4d", 0, 0.0891, 0.6554], ["Te", "4d", 0, 0.2405, 0.0737], ["S", "2b", 0, 0.5, 0.1836], ["S", "4d", 0, 0.3414, 0.8857], ["S", "4d", 0, 0.3464, 0.3995], ["S", "4d", 0, 0.4477, 0.6741]]}}, "values": {"volume_Å3_per_atom": 32.19, "density_g_per_cm3": 4.85, "formation_energy_eV_per_atom": -1.515, "band_gap_eV": 2.73, "least_direct_gap_eV": 2.73, "magnetic_order": "none"}, "measured": ["Measured at an unlisted temperature: a = 4.376 Å, b = 39.110 Å and c = 7.345 Å (Tan et al., Dalton Transactions, 2015; COD 7034476). The relaxed volume is 2.4% larger. In the measured cell, the relaxed fractional coordinates put every atom within 0.10 Å of its measured place."], "notes_on_the_results": {"notes": ["Relaxed Ba₅In₄Te₄S₇: space group Imm2, 20 atoms in the primitive cell, 32.19 Å³ per atom, 4.85 g/cm³", "Neighbours: Ba1 has 6 S (2 at 3.23 and 4 at 3.28 Å), 2 Te at 4.38 Å and 2 Ba at 4.40 Å. Ba2 has 6 S (4 at 3.27 and 2 at 3.31 Å) and 2 Te at 3.82 and 3.86 Å. Ba3 has 4 S (2 at 3.12 and 2 at 3.13 Å) and 4 Te (1 at 3.74, 1 at 3.75 and 2 at 3.80 Å). In1 has 2 S at 2.43 and 2.46 Å (94° apart) and 2 Te at 2.80 Å [InS₂Te₂, with angles of 94, 103, 108 and 121°]. In2 has 2 S at 2.46 and 2.48 Å (120° apart) and 2 Te at 2.79 Å [InS₂Te₂ tetrahedron, angles 103 to 120°]. Te1 has 2 In at 2.79 Å (104° apart) and 4 Ba (3 at 3.74 to 3.86 and 1 at 4.38 Å). Te2 has 2 In at 2.80 Å (103° apart) and 3 Ba (1 at 3.75 and 2 at 3.80 Å). S1 has 2 In at 2.48 Å (117° apart) and 2 Ba at 3.23 Å. S2, S3 and S4 have 1 In at 2.43 to 2.46 Å and 4 Ba at 3.12 to 3.31 Å. The shortest Ba–In distance is 4.00 Å.", "Formation energy: −1.515 eV per atom, from bcc Ba (space group Im-3m), tetragonal In (space group I4/mmm), trigonal Te (space group P3_121) and orthorhombic S₈ (space group Fddd).", "Magnetism: no moments.", "r²SCAN had relaxed the crystal to 32.35 Å³ per atom.", "Band gap (PBE0): 2.73 eV, direct, at Γ. The valence bands are as high at the zone-boundary point k = (0, 1, 0), to within 0.01 eV. Spin–orbit coupling, which is left out, may narrow this gap. In our tests on 257 tellurides, pooled over methods from PBE and r²SCAN to hybrids and G₀W₀, it took 0.2 eV off the gap in the median, and up to 0.6. On this structure r²SCAN's gap is 1.71 eV, and direct. Here k is in the reciprocal axes of the conventional cell. PBE0 is meant for wide gaps. In our tests, those that it put under 5 eV were 0.5 eV too wide on average, though ZnO's and AgCl's were a little too narrow."]}, "run_times": {"this_calculation": ["r²SCAN single point, 2 runs (20 atoms, 15 k-points): 21 s and 45 s (spin-polarised) on 4 vCPUs.", "r²SCAN single point, 2 runs (20 atoms, 80 k-points): 13 to 30 s each on 16 vCPUs (AMD EPYC).", "r²SCAN relaxation (20 atoms, 15 k-points, 7 steps): 21 s on 16 vCPUs (Intel Xeon).", "PBE0 relaxation (20 atoms, 15 k-points, 6 steps): 61 s on 32 vCPUs (AMD EPYC).", "r²SCAN single point with band energies (20 atoms, 36 k-points, bands at 38 k-points): 29 s on 16 vCPUs (AMD EPYC).", "r²SCAN single point with band energies (20 atoms, 36 k-points, bands at 8 k-points): 41 s on 4 vCPUs (Intel Xeon).", "PBE0 single point with band energies (20 atoms, 36 k-points, bands at 2 k-points): 82 s on 32 vCPUs (AMD EPYC).", "Together these used 1.8 vCPU-hours."]}}